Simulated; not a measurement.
{"formula": "Cs2TeSe8", "space_group": "P-1", "property": "Bader charges", "method": {"name": "r²SCAN+rVV10, with Bader's analysis of the density", "program": "our DFT code", "known_error": "In our tests on over 100 crystals, our DFT code's and VASP's mean charges of an element differed by 0.01 e in the median, and by about 0.3 e at most, in perchlorates, where our DFT code's match a calculation with all the electrons."}, "notes": ["Sites are numbered by element in the order of the structure's list, and are given only where an element's atoms differ by 0.05 e or more.", "A Bader charge is not an oxidation state: in a salt it's usually smaller, and in an alloy it also counts how the atoms share the space.", "Our own script averages the atoms' charges, and gives any maximum of the density on a bond between two like atoms of a non-metal or metalloid to those atoms.", "The values leave out spin–orbit coupling."], "caution": "The crystal's structure or ground state is in some doubt; see the notes after the results.", "structure": {"cell": {"a": 5.244, "b": 6.815, "c": 10.695, "alpha": 79.2, "beta": 87.67, "gamma": 82.95}, "sites": [["Cs", "2i", 0.3528, 0.7048, 0.7427], ["Te", "1a", 0, 0, 0], ["Se", "2i", 0.1439, 0.8772, 0.3863], ["Se", "2i", 0.1721, 0.3719, 0.0233], ["Se", "2i", 0.1484, 0.3568, 0.5477], ["Se", "2i", 0.348, 0.823, 0.1952]], "relaxed_in": "r²SCAN+rVV10", "starting_structure": "a calculated one from the Alexandria database"}, "values": {"mean_charges_e": {"Cs": 0.8, "Te": 0.35, "Se": -0.24}, "charges_of_unlike_sites_e": {"Se1": -0.1, "Se2": -0.43, "Se3": -0.13, "Se4": -0.31}, "mean_basin_volumes_Å3": {"Cs": 37.7, "Te": 34.1, "Se": 32.9}}, "ground_state": {"method": "r²SCAN+rVV10", "program": "our DFT code", "energy_above_hull_meV_per_atom": 46, "magnetic_order": "none"}, "notes_on_the_results": {"notes": ["The remaining notes are on the crystal's structure and ground state.", "The crystal's relaxation moved far from the starting structure.", "In r²SCAN+rVV10, a gap as narrow as this crystal's is often half the real one, or less."]}, "run_times": {"this_property": ["Our DFT code, r²SCAN+rVV10 single point with Bader charges (11 atoms, 112 k-points): 23 s on 16 vCPUs (Intel Xeon)."]}}